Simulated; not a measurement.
{"formula": "Rb2OsCl5F", "space_group": "I4mm", "property": "Mössbauer parameters", "of": {"nucleus": "189Os"}, "method": {"name": "r²SCAN+rVV10", "program": "dft", "known_error": "These runs use the DFT code's usual PAW data, as the ground state did."}, "notes": ["The parameters are for atoms at rest. Velocities are for the γ ray of 36.2 keV. The coupling is eQVzz, for the ground level's tabulated quadrupole moment Q of +860 mb (Stone, IAEA, INDC(NDS)-0833, 2021).", "The hyperfine field rests on the calculated magnetic order, leaves out its orbital and dipolar parts, which can be as large, and isn't given as a value. It has hardly been tested at this nucleus, and may be several times off.", "The isomer shift is against a source of ¹⁸⁹Ir, from the density at the nucleus by a straight line that is fitted to the measured shifts of 5 sites. So few sites, none of them in an alloy, make the known error itself unsure, and three of them are complex ions, which we calculated in salts of our own choice. We haven't compared this nucleus's calculated couplings with measured ones.", "Spin–orbit coupling is left out, which can move the gradients at and beside Os. In our tests it moved some heavy elements' by next to nothing, and Bi's in Bi₂Se₃ by over half.", "The gradients are those of the magnetic state, whose order, uneven filling of the orbitals or slight distortion can give a site a gradient or an asymmetry that the structure's symmetry forbids.", "The gradient at Os depends on how its open d shell is filled, which spin–orbit coupling, left out here, can change. In our tests on four salts of Fe with nearly degenerate d orbitals, the splittings were mostly 1.6 to 3 times too large.", "The remaining notes are on the crystal's structure and ground state.", "Without a U, the gap in r²SCAN+rVV10 of a compound with moments on an open d shell can be several times too narrow.", "With spin–orbit coupling a gap in r²SCAN+rVV10 is usually too narrow, so it needn't be nearer the real one than the gap without.", "The magnetic orders were compared without spin–orbit coupling, which is strong on Os, and can change which is lowest.", "r²SCAN+rVV10 can choose the wrong magnetic order, or give one to a crystal that really has none."], "caution": "The crystal's structure or ground state is in some doubt; see the notes after the results.", "structure": {"cell": {"a": 7.049, "c": 9.303}, "sites": [["Rb", "4b", 0, 0.5, 0], ["Os", "2a", 0, 0, 0.246], ["Cl", "2a", 0, 0, 0.0001], ["Cl", "8c", 0.2363, 0.2363, 0.2504], ["F", "2a", 0, 0, 0.4521]], "relaxed_in": "r²SCAN+rVV10", "starting_structure": "a calculated one from the Alexandria database"}, "values": {"sites": {"Os": {"isomer_shift_mm_per_s": 0.93, "quadrupole_coupling_mm_per_s": 19.81, "Vzz_1e21_V_per_m2": 27.8, "asymmetry": 0, "Vzz_axis": "along c (towards a neighbouring F)", "contact_hyperfine_field_T": null}}}, "ground_state": {"method": "r²SCAN+rVV10", "program": "dft", "energy_above_hull_meV_per_atom": 7, "magnetic_order": "antiferromagnetic"}, "notes_on_the_results": {"notes": ["At Os the calculation gives a contact hyperfine field of size 67.0 T.", "By Löwdin's projections in the DFT code, Os's d orbitals hold 6.24 electrons, and dxy + dx²−y² − (dxz + dyz)/2 − dz² is +0.77, with z along the axis of Vzz. These counts move charge from anions to cations, so they compare only between sites with like neighbours, and to about 0.03 electron. A positive imbalance makes Vzz more positive, but uneven p orbitals, which aren't counted, often outweigh it.", "The remaining notes are on the crystal's structure and ground state.", "By the formula's charges, its Os has four 5d electrons, and in an octahedron spin–orbit coupling usually leaves such an ion with no moment (J = 0). So the real crystal may well have no moments on Os, and no order of them. In our tests K₂OsBr₆ and Ba₂YIrO₆ kept their moments even with the coupling, though both are really non-magnetic (Warzanowski et al., doi:10.1103/PhysRevB.108.125120, 2023; and Hammerath et al., arXiv:1707.06027, 2017)."]}, "run_times": {"this_property": ["r²SCAN+rVV10 single point with electric field gradients (18 atoms, 96 k-points, spin-polarised): 2.2 min on 4 vCPUs (Intel Xeon).", "r²SCAN+rVV10 single point (18 atoms, 96 k-points, spin-polarised): 42 s on 16 vCPUs (Intel Xeon).", "Together these used 20 vCPU-minutes."]}}